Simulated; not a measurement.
{"material": "amorphous Si oxynitride with 76% N", "nominal_atomic_percent": {"N": 44.97, "O": 14.2, "Si": 40.83}, "how_its_cells_were_made": "The learned potential PET-MAD-S 1.6 cooled 6 melts of about 98 atoms (starting temperature 4000 to 4300 K) at 87 to 94 K/ps, with its pressure corrected to DFT's, to 45% of their starting temperature, and then to 300 K in a few ps. VASP, in r²SCAN+rVV10 without spin, then relaxed each glass's atoms and volume at 0 K. Springs kept the hot anions from pairing. So fast a quench leaves more disorder than a real glass has, and the composition may really crystallise or unmix.", "cell": "Number 3 of 6. One cell's values scatter about the glass's.", "atoms_in_the_cell": {"N": 44, "O": 14, "Si": 40}, "structure": {"method": "A learned potential's quench, last relaxed in r²SCAN+rVV10 by our DFT code.", "cubic_cell_side_angstrom": 10.337, "positions_angstrom": {"N": [[2.38, 9.59, 0.13], [0.2, 1.31, 6.59], [4.74, 2.67, 5.13], [7.77, 4.47, 0.82], [6.03, 7.68, 6.67], [3.09, 4.92, 8.44], [9.59, 0.68, 4.08], [8.01, 5.59, 5.79], [0.36, 8.23, 1.25], [3.12, 4.47, 5.61], [1.2, 10.16, 8.34], [10.3, 0.55, 0.56], [5.6, 5.65, 4.69], [4.12, 0.44, 3.7], [0.66, 3.04, 1.84], [9.74, 3.44, 4.52], [8.3, 9.59, 2.21], [1.39, 7.24, 9.0], [2.69, 2.3, 7.22], [8.39, 2.01, 1.87], [1.73, 9.66, 3.36], [9.35, 8.11, 4.16], [5.69, 4.71, 7.11], [7.24, 4.21, 3.37], [1.81, 1.95, 4.61], [3.68, 8.68, 8.01], [6.58, 1.26, 3.58], [3.14, 1.82, 2.07], [5.03, 5.6, 1.91], [0.26, 9.0, 5.98], [6.18, 0.2, 6.17], [8.25, 4.46, 8.22], [7.51, 6.77, 2.44], [2.53, 6.81, 6.4], [5.58, 2.83, 1.68], [4.22, 8.54, 5.09], [8.52, 9.99, 7.79], [7.36, 2.85, 5.85], [6.36, 9.31, 8.76], [1.96, 2.24, 9.83], [3.79, 8.37, 2.19], [0.02, 6.27, 6.82], [2.26, 6.76, 1.18], [9.71, 5.82, 0.15]], "O": [[6.77, 1.94, 8.2], [1.02, 6.77, 4.42], [9.71, 5.34, 2.74], [5.31, 4.2, 9.74], [3.16, 4.15, 0.9], [6.68, 8.62, 4.16], [8.66, 8.65, 10.13], [5.23, 6.68, 9.01], [3.4, 6.4, 3.75], [1.75, 4.6, 3.65], [2.61, 10.06, 6.15], [0.86, 4.41, 8.16], [8.19, 7.14, 8.12], [9.52, 2.91, 9.89]], "Si": [[8.15, 0.77, 3.01], [7.97, 8.63, 8.72], [2.48, 0.96, 3.39], [4.79, 4.2, 0.95], [6.2, 1.67, 5.19], [2.1, 8.55, 1.55], [4.88, 1.62, 2.7], [7.97, 8.22, 3.22], [0.78, 6.83, 0.27], [8.14, 4.05, 4.83], [3.64, 9.16, 3.65], [0.07, 9.49, 4.28], [2.22, 2.87, 1.11], [8.66, 5.75, 1.59], [0.06, 1.92, 5.0], [10.06, 10.11, 7.15], [7.09, 3.41, 7.46], [3.0, 2.79, 5.58], [1.85, 0.85, 7.01], [1.4, 0.58, 9.95], [1.62, 5.98, 7.74], [2.27, 8.72, 8.99], [10.3, 7.35, 5.47], [5.82, 8.94, 5.48], [4.79, 4.39, 5.51], [5.26, 8.1, 8.21], [8.83, 5.84, 7.31], [7.26, 3.26, 1.94], [8.88, 4.4, 9.82], [6.3, 5.65, 3.09], [9.49, 9.39, 0.97], [0.33, 4.12, 3.17], [4.73, 5.18, 8.59], [9.8, 2.15, 0.95], [2.32, 5.8, 4.77], [3.62, 6.63, 2.18], [3.11, 8.42, 6.37], [6.41, 6.13, 6.09], [6.89, 0.33, 7.74], [2.18, 3.45, 8.47]]}}, "density": {"method": "The volume that VASP's r²SCAN+rVV10 gave after the learned potential's quench.", "known_error": "It was 4% from the measured density (root mean square) in 45 oxide glasses and dense films.", "g_per_cm3": 2.95}, "thermal_conductivity": {"method": "Calculated by the harmonic theory of Allen and Feldman, in r²SCAN+rVV10 without spin, by our plane-wave PAW DFT code. That relaxed the cell's atoms again at its volume, to 0.003 eV/Å, and found its force constants by perturbation theory, at 500 eV and Γ. They were interpolated to 4×4×4 wavevectors, with the long-ranged forces of the Born charges. A mode's diffusivity sums its couplings to the others by the heat flux, and we gave that sum's delta function a Gaussian's standard deviation of 1.9 meV, which is four spacings of the lower half of the modes. The modes have Bose–Einstein statistics, and the structure is frozen at every temperature. Anharmonicity, the long free paths of sound waves, any electrons' heat and a film's interfaces are left out.", "known_error": "It usually reads low, and it failed its check on films. For about 55 bulk oxide glasses at room temperature, it gave a median 0.8 of the measured value, and 0.65 to 1.1 for eight in ten. About a quarter of those were measured as diffusivities, which we multiplied by our own heat capacities. For 19 oxide and nitride films the median was 0.8 too, but that range was 0.5 to 1.6, and it predicted the changes between one laboratory's films no better than assuming none. In–Zn and In–Ga–Zn oxides read 0.45 to 0.75, and no oxide of Hf or Zr could be checked. Other temperatures are nearly unchecked, and the cold values can be much lower still, as Si₃N₄'s was at 100 K.", "cautions": ["Some of these results are doubtful; see the notes after them."], "at_300_k_w_per_m_k": 1.3, "along_x_y_and_z_at_300_k_w_per_m_k": [1.2, 1.49, 1.19], "by_temperature_w_per_m_k": {"100 K": 0.464, "150 K": 0.756, "200 K": 0.986, "250 K": 1.16, "300 K": 1.3, "400 K": 1.48, "500 K": 1.59, "600 K": 1.67}, "notes_on_the_results": {"cautions": ["In this cell, halving or doubling the Gaussian changes the value at 100 K by 14%."]}}, "dielectric_response": {"method": "Perturbation theory in r²SCAN+rVV10 by our DFT code, on a shifted 2×2×2 mesh, with the ions' part from the harmonic modes at Γ. One soft mode can dominate that part in a cell.", "known_error": "These weren't themselves checked against measurements. In 356 oxide cells both constants were a median 2% above those of a method in VASP, whose static constant erred by about 25% against measured oxides. That one was 1.6 to 1.8 times too high for five of nine films with much La or Zr, and only 0.4 to 0.6 of the four highest measured constants, those of Nb₂O₅, SrTa₂O₆, LaLuO₃ and a bismuth borate.", "electronic_dielectric_constant": 3.69, "static_dielectric_constant": 7.63, "mean_born_charges_e": {"N": -2.35, "O": -1.97, "Si": 3.27}}, "run_times": ["r²SCAN+rVV10 relaxation, perturbation theory with a field and Allen–Feldman sums in our DFT code (98 atoms): 312 s on 16 vCPUs (AMD EPYC)."]}